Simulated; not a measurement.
{"formula": "C12H16O5", "space_group": "P-1", "property": "refractive index and optical absorption", "method": {"name": "r²SCAN+rVV10 by independent particles, moved to HSE06's gap, without excitons, local fields, phonons or spin–orbit coupling", "program": "dft", "known_error": "In our tests on three crystals of molecules or rare-gas atoms the refractive index was 6 to 9% too high, partly because their relaxed cells are denser than the measured ones."}, "notes": ["Local fields, which are strong in a molecule or a molecular ion, would lower the index most along its bonds, and can halve the birefringence, though they hardly changed a carbonate's.", "The onsets rest on HSE06's gap, which is too narrow in such crystals, and leave out excitons, which lower a real edge and so take back much of that error, or reverse it. In our two tests, that gap lay 0.3 and 0.4 eV above the measured edge of absorption.", "Coordinates of k are in the reciprocal axes of the conventional cell.", "The remaining notes are on the crystal's structure and ground state.", "In a crystal of molecules, the gap in r²SCAN+rVV10 was typically 35 to 45% narrower than by G₀W₀ in our tests."], "structure": {"cell": {"a": 6.155, "b": 9.826, "c": 10.56, "alpha": 112.09, "beta": 95.37, "gamma": 103.15}, "sites": [["C", "2i", 0.002, 0.2931, 0.4149], ["C", "2i", 0.0054, 0.1824, 0.0638], ["C", "2i", 0.0389, 0.3318, 0.8837], ["C", "2i", 0.0581, 0.3013, 0.6369], ["C", "2i", 0.0571, 0.4094, 0.7849], ["C", "2i", 0.1734, 0.7381, 0.0987], ["C", "2i", 0.1634, 0.8258, 0.4457], ["C", "2i", 0.19, 0.8136, 0.0103], ["C", "2i", 0.2272, 0.7967, 0.5753], ["C", "2i", 0.2181, 0.2544, 0.0493], ["C", "2i", 0.2342, 0.3272, 0.9589], ["C", "2i", 0.3544, 0.9369, 0.7048], ["H", "2i", -0.0074, 0.122, 0.1312], ["H", "2i", 0.0083, 0.6346, 0.6409], ["H", "2i", 0.0854, 0.5424, 0.2203], ["H", "2i", 0.1047, 0.2166, 0.3687], ["H", "2i", 0.1357, 0.9388, 0.4775], ["H", "2i", 0.2136, 0.5038, 0.8211], ["H", "2i", 0.2554, 0.0192, 0.7342], ["H", "2i", 0.2972, 0.8222, 0.385], ["H", "2i", 0.3263, 0.732, 0.1538], ["H", "2i", 0.3568, 0.8686, -0.0008], ["H", "2i", 0.337, 0.5515, 0.6109], ["H", "2i", 0.3709, 0.2543, 0.1094], ["H", "2i", 0.392, 0.9048, 0.7907], ["H", "2i", 0.3998, 0.381, 0.9458], ["H", "2i", 0.5017, 0.3343, 0.6145], ["H", "2i", 0.5154, 0.9924, 0.6862], ["O", "2i", 0.1052, 0.3904, 0.5578], ["O", "2i", 0.224, 0.2209, 0.6327], ["O", "2i", 0.3673, 0.6938, 0.5287], ["O", "2i", 0.4466, 0.653, 0.6387], ["O", "2i", 0.4437, 0.3337, 0.698]], "relaxed_in": "r²SCAN+rVV10", "starting_structure": "a measured one from the Crystallography Open Database"}, "values": {"refractive_index_at_long_wavelengths": 1.66, "electronic_permittivity": 2.77, "refractive_index_at_589_nm": 1.69, "refractive_index_at_589_nm_by_polarisation": {"at 49° from b": 1.55, "at 27° from a": 1.74, "at 31° from c": 1.77}, "birefringence_at_long_wavelengths": 0.203, "birefringence_at_589_nm": 0.224, "abbe_number": 36, "onset_of_direct_absorption_at_1_per_μm_eV": 5.29, "onset_above_band_gap_eV": 0.02, "onset_of_direct_absorption_at_10_per_μm_eV": 5.32, "direct_absorption_at_589_nm_per_μm": 0, "efficiency_of_an_ideal_solar_cell_0.5_μm_thick_by_direct_absorption_percent": 0.0}, "ground_state": {"method": "r²SCAN+rVV10", "program": "dft", "energy_above_hull_meV_per_atom": 338, "magnetic_order": "none"}, "notes_on_the_results": {"notes": ["Every transition is moved up by 0.82 eV, which makes the least direct gap 5.29 eV, as in HSE06. That is also its band gap, to within 0.02 eV.", "The transition across r²SCAN+rVV10's least direct gap, at a point near k = (−0.31, 0.01, 0.56), is allowed: its Kane energy 2|p|²/m is 1.28 eV, as a mean over polarisations.", "Some polarisation reaches 1 per μm at 5.29 eV, and at 5.90 eV all of them do, a spread of 0.61 eV. The first polarisation lies at 30° from b and the last at 53° from b, 83° apart.", "Up to 12 eV, the mean ε₂, smoothed by 0.1 eV, has a peak of 4.4 at 6.0 eV.", "The remaining notes are on the crystal's structure and ground state.", "Its volume ends 5% smaller than in the measured structure from which it began. The calculation leaves out thermal and zero-point expansion."]}, "run_times": {"this_property": ["HSE06 single point with band energies (66 atoms, 12 k-points, bands at 8 k-points): 50 s on 16 vCPUs (Intel Xeon).", "r²SCAN+rVV10 single point with independent-particle optics (66 atoms, 45 k-points, 240 bands, k·p interpolation between the k-points): 82 s on 16 vCPUs (Intel Xeon).", "r²SCAN+rVV10 single point with independent-particle optics (66 atoms, 45 k-points, 1 k-point for the optics, 95 empty bands): 71 s on 16 vCPUs (Intel Xeon).", "Together these used 54 vCPU-minutes."]}}